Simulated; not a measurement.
{"formula": "KLiBe2F6", "space_group": "C2/c", "property": "effective masses", "method": {"name": "r²SCAN without spin–orbit coupling or phonons, as the bare bands' conductivity masses, averaged over each edge's carriers at 300 K", "program": "The DFT code and BoltzTraP2 26.3.1", "known_error": "We have no test on bands as narrow as its holes', whose masses depend strongly on the functional, and whose real carriers often hop as small polarons, while in our tests the electrons' masses of 12 semiconductors were 8% off HSE06's."}, "notes": ["A carrier's mass is the harmonic mean over directions.", "The distance to the next band is the least at one k-point, among the states within 0.1 eV of the edge.", "The remaining notes are on the crystal's structure and ground state.", "The gap of a halide in r²SCAN is typically 25 to 35% too narrow, by our tests."], "structure": {"cell": {"a": 9.553, "b": 9.298, "c": 5.124, "beta": 103.49}, "sites": [["K", "4e", 0, 0.199, 0.25], ["Li", "4e", 0, 0.5852, 0.25], ["Be", "8f", 0.2192, 0.0854, 0.8041], ["F", "8f", 0.1177, 0.4319, 0.1248], ["F", "8f", 0.1556, 0.2336, 0.74], ["F", "8f", 0.1585, 0.0116, 0.0371]], "relaxed_in": "r²SCAN", "starting_structure": "a calculated one from the Alexandria database"}, "values": {"electron_mass_mₑ": 0.63, "electron_masses_by_direction_mₑ": {"at 7° from [10−1]": 0.61, "across that direction": 0.64}, "electron_density_of_states_mass_mₑ": 0.63, "effective_density_of_conduction_states_at_300_K_per_cm3": 1.2e+19, "conduction_bottom_at": "Γ", "distance_to_the_next_conduction_band_eV": 2.54, "hole_mass_mₑ": 9.7, "hole_masses_by_direction_mₑ": {"at 12° from the normal to the ab plane": 4.8, "along b": 15, "at 12° from a": 28}, "hole_density_of_states_mass_mₑ": 14, "effective_density_of_valence_states_at_300_K_per_cm3": 1.3e+21, "valence_top_at": "Γ", "distance_to_the_next_valence_band_eV": 0.0}, "ground_state": {"method": "r²SCAN", "program": "dft", "energy_above_hull_meV_per_atom": 14, "magnetic_order": "none"}, "run_times": {"this_property": ["r²SCAN single point with band energies, 5 runs (20 atoms, 48 k-points): from 5 s (bands at 89 k-points) to 27 s (bands at 320 k-points) on 16 vCPUs, summing to 75 s.", "BoltzTraP2, band interpolation and Boltzmann transport (20 atoms, 7 bands, 509 irreducible k-points): 7 s on 4 vCPUs (AMD EPYC).", "Together these used 20 vCPU-minutes."]}}